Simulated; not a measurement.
{"formula": "Ba3TeS2", "space_group": "P-3m1", "property": "infrared spectrum", "method": {"name": "r²SCAN+rVV10, from the harmonic vibrations at Γ and the Born charges, with the response to a field in r²SCAN", "program": "dft", "known_error": "In our tests of r²SCAN on 200 measured infrared and Raman lines of 41 crystals, half of the frequencies were within 1.6% and nine in ten within 7%, soft ones worst, but no intensity was compared with a measurement."}, "notes": ["By symmetry, the optical modes are 2A1g + 2Eg, seen in Raman spectra alone; and 3A2u + 3Eu, seen in infrared spectra alone.", "Only a few kinds of bond are examined in naming a mode's motion, so it may also stretch others.", "The lines are at their harmonic, transverse frequencies. Stability away from Γ wasn't calculated. Intensities are areas, averaged over directions and for a mole of the formula as it's written. A relative one has the largest as 100, and is null where symmetry forbids the line. Brackets give the direction of the field that is absorbed. Only the main shares of the kinetic energy are given.", "The values leave out spin–orbit coupling.", "The remaining notes are on the crystal's structure and ground state.", "The gap in r²SCAN+rVV10 is typically 20 to 30% too narrow, by our tests.", "With spin–orbit coupling a gap in r²SCAN+rVV10 is usually too narrow, so it needn't be nearer the real one than the gap without."], "values": {"infrared_active_lines": 6, "strongest_line_cm-1": 149, "its_intensity_km_per_mol": 1060, "total_intensity_km_per_mol": 1847, "highest_polar_longitudinal_frequency_cm-1": 237, "lines": [{"frequency_cm-1": 61, "symmetry": "Eu (⊥ c)", "relative_intensity": 0, "raman_active": false, "kinetic_energy": "Ba 80%, Te 18%"}, {"frequency_cm-1": 66, "symmetry": "Eg", "relative_intensity": null, "raman_active": true, "kinetic_energy": "Ba 96%"}, {"frequency_cm-1": 92, "symmetry": "A2u (∥ c)", "relative_intensity": 3, "raman_active": false, "kinetic_energy": "Ba 57%, Te 41%"}, {"frequency_cm-1": 97, "symmetry": "Eu (⊥ c)", "relative_intensity": 14, "raman_active": false, "kinetic_energy": "Te 61%, Ba 39%", "motion": "stretches Ba–Te"}, {"frequency_cm-1": 106, "symmetry": "A1g", "relative_intensity": null, "raman_active": true, "kinetic_energy": "Ba 90%", "motion": "stretches Ba–Te"}, {"frequency_cm-1": 125, "symmetry": "A2u (∥ c)", "relative_intensity": 30, "raman_active": false, "kinetic_energy": "Ba 55%, Te 26%, S 19%", "motion": "stretches Ba–Te"}, {"frequency_cm-1": 149, "symmetry": "Eu (⊥ c)", "relative_intensity": 100, "raman_active": false, "kinetic_energy": "S 87%", "motion": "stretches Ba–S"}, {"frequency_cm-1": 161, "symmetry": "Eg", "relative_intensity": null, "raman_active": true, "kinetic_energy": "S 96%", "motion": "stretches Ba–S"}, {"frequency_cm-1": 180, "symmetry": "A2u (∥ c)", "relative_intensity": 27, "raman_active": false, "kinetic_energy": "S 68%, Ba 20%", "motion": "stretches Ba–S"}, {"frequency_cm-1": 225, "symmetry": "A1g", "relative_intensity": null, "raman_active": true, "kinetic_energy": "S 90%", "motion": "stretches Ba–S"}]}, "structure": {"cell": {"a": 4.654, "c": 11.467}, "sites": [["Ba", "1a", 0, 0, 0], ["Ba", "2d", "1/3", "2/3", 0.3124], ["Te", "1b", 0, 0, 0.5], ["S", "2d", "1/3", "2/3", 0.8436]], "relaxed_in": "r²SCAN+rVV10", "starting_structure": "a calculated one from the Open Quantum Materials Database"}, "ground_state": {"method": "r²SCAN+rVV10", "program": "dft", "energy_above_hull_meV_per_atom": 27, "magnetic_order": "none"}, "notes_on_the_results": {"notes": ["The Born charges, as means over directions and each element's atoms, are 2.57 for Ba, −2.37 for Te and −2.67 for S."]}, "run_times": {"this_property": ["r²SCAN+rVV10 finite-difference Γ-point phonons with their ground state (6 atoms, 72 k-points): 26 s on 16 vCPUs (AMD EPYC).", "r²SCAN DFPT permittivity and Born charges with their ground state (6 atoms, 72 k-points, further k-points of its own for the field's response): 56 s on 4 vCPUs (AMD EPYC).", "Together these used 11 vCPU-minutes."]}}